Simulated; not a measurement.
{"formula": "CdAl2S4", "space_group": "I-4", "property": "Seebeck coefficient against doping and temperature", "of": {"carriers": "holes"}, "method": {"name": "Boltzmann equation at a constant relaxation time, on r²SCAN's bands with spin–orbit coupling", "program": "The DFT code and BoltzTraP2 26.3.1", "known_error": "In our only tests with gaps over 1 eV in r²SCAN, on three oxides and TiCoSb, whose gaps reach 2.2 eV, it fell short of all 14 measured coefficients, typically by a third."}, "notes": ["BoltzTraP2 interpolated the bands from 237 k-points that symmetry leaves distinct, and misses further points near the edges by about 1 meV.", "Each mass is that of one parabolic band with as many holes and the same conductivity or Seebeck coefficient.", "The values without an axis are for grains of all orientations side by side.", "While one sign of carrier conducts, the coefficient depends on how the relaxation time changes with energy, and not on its length. The second set of values has scattering in proportion to the density of states, which in doped crystals missed measurements by more, nearly always falling short, and sometimes had the wrong sign.", "Doping only moves the Fermi level in the static crystal's bands, which is crude at 10²¹ per cm³. Phonon drag and polarons are left out, and whether the crystal can be so doped or so heated isn't calculated.", "The remaining notes are on the crystal's structure and ground state.", "The gap in r²SCAN is typically 20 to 30% too narrow, by our tests."], "caution": "Some of these results are doubtful; see the notes after them.", "values": {"net_doping_per_cm3": [1e+18, 1e+19, 1e+20, 1e+21], "seebeck_coefficient_microvolt_per_K": {"300 K": [766, 568, 371, 183], "600 K": [827, 629, 431, 233], "900 K": [859, 661, 462, 264]}, "seebeck_coefficient_with_scattering_by_density_of_states_microvolt_per_K": {"300 K": [695, 497, 302, 132], "600 K": [818, 620, 423, 236], "900 K": [869, 671, 473, 278]}, "seebeck_coefficient_by_axis_microvolt_per_K": {"a": {"300 K": [768, 570, 372, 184], "600 K": [829, 631, 433, 235], "900 K": [862, 664, 465, 267]}, "c": {"300 K": [764, 566, 369, 181], "600 K": [823, 625, 427, 228], "900 K": [852, 654, 456, 257]}}, "conductivity_over_relaxation_time_1e18_per_ohm_m_s": {"300 K": [0.0096, 0.096, 0.95, 8.7], "600 K": [0.0067, 0.067, 0.66, 6.3], "900 K": [0.0054, 0.054, 0.54, 5.2]}, "conductivity_over_relaxation_time_by_axis_1e18_per_ohm_m_s": {"a": {"300 K": [0.0098, 0.098, 0.97, 8.9], "600 K": [0.0068, 0.068, 0.68, 6.4], "900 K": [0.0056, 0.056, 0.56, 5.4]}, "c": {"300 K": [0.0093, 0.093, 0.92, 8.3], "600 K": [0.0063, 0.063, 0.62, 5.9], "900 K": [0.005, 0.05, 0.49, 4.7]}}, "fermi_level_below_the_valence_band_top_eV": {"300 K": [-0.17, -0.11, -0.05, 0.02], "600 K": [-0.39, -0.28, -0.16, -0.03], "900 K": [-0.64, -0.46, -0.28, -0.09]}, "conductivity_mass_in_electron_masses": {"300 K": [2.9, 2.9, 3.0, 3.2], "600 K": [4.2, 4.2, 4.3, 4.5], "900 K": [5.2, 5.2, 5.3, 5.5]}, "seebeck_mass_in_electron_masses": {"300 K": [8.3, 8.3, 8.3, 8.2], "600 K": [6.6, 6.6, 6.6, 6.3], "900 K": [5.7, 5.7, 5.6, 5.5]}, "highest_power_factor_over_relaxation_time_1e10_W_per_m_K2_s": {"300 K": 29, "600 K": 34, "900 K": 36}, "doping_at_that_power_factor_per_cm3": {"300 K": 1e+21, "600 K": 1e+21, "900 K": 1e+21}, "seebeck_coefficient_at_that_power_factor_microvolt_per_K": {"300 K": 183, "600 K": 233, "900 K": 264}, "gap_of_these_bands_eV": 3.36}, "structure": {"cell": {"a": 5.597, "c": 10.163}, "sites": [["Cd", "2a", 0, 0, 0], ["Al", "2b", 0, 0, 0.5], ["Al", "2c", 0, 0.5, 0.25], ["S", "8g", 0.2361, 0.2202, 0.6339]], "relaxed_in": "r²SCAN", "starting_structure": "a measured one from the Crystallography Open Database"}, "ground_state": {"method": "r²SCAN", "program": "dft", "energy_above_hull_meV_per_atom": 0, "magnetic_order": "none"}, "notes_on_the_results": {"notes": ["The bands have a gap of 3.36 eV, against a gap of 3.36 eV without spin–orbit coupling.", "Within 0.3 eV of their top, the valence bands have maxima at a point near k = (0.13, 0.56, 0.01) (4 valleys), at Γ (one valley, 0.11 eV lower), at Γ (one valley, 0.17 eV lower), at a point near k = (0.28, 0.28, 0.44) (8 valleys, 0.20 eV lower) and further off at other points. Here k is in the reciprocal axes of the conventional cell. Valleys with a barrier of under 15 meV between them count as one.", "The highest power factor is sought among the dopings of 10¹⁷ to 10²¹ per cm³ that give the coefficient the carriers' own sign, and leave the Fermi level within 0.5 eV of the gap. At 300, 600 and 900 K it is still rising at one of those limits."]}, "run_times": {"this_property": ["r²SCAN+SOC single point with band energies, 3 runs (7 atoms, 4×4×4 k-mesh): from 5 s (bands at 24 k-points) to 25 s (bands at 214 k-points) on 16 vCPUs (AMD EPYC), summing to 39 s.", "BoltzTraP2, band interpolation and Boltzmann transport (7 atoms, 18 bands, 237 irreducible k-points): 7 s on 4 vCPUs (AMD EPYC).", "BoltzTraP2, band interpolation and search for valleys (7 atoms, 18 bands, 237 irreducible k-points): 3 s on 4 vCPUs (AMD EPYC).", "Together these used 11 vCPU-minutes."]}}